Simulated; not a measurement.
{"formula": "Tl2TeO3", "space_group": "P2_1/c", "property": "point defect", "of": {"defect": "Pb on Tl's site", "site": ["Tl", "4e", 0.0044, 0.2348, 0.3854]}, "method": {"name": "r²SCAN+rVV10 supercell at one k-point, searched from several starting structures in PBEsol, relaxed in VASP, given its energies by single points in our DFT code, corrected for its size, and set against HSE06's band edges", "program": "VASP 6.6.1 for the supercells' structures, with our DFT code for their energies, our DFT code for the band edges and the permittivity, and pydefect 0.10.1 for the correction", "known_error": "Twenty donors' levels were 0.15 eV from measured ones on average, but the seven deeper than 0.1 eV were 0.4 off and the worst 1.4; formation energies were 0.5 eV off for Schottky and Frenkel pairs, nearly all in halides, and a like calculation of neutral oxygen vacancies was 0.8 eV off. All those tests but the oxygen vacancies' had VASP's energies for the supercells, and not our DFT code's. The cells weren't relaxed again in our DFT code, which would usually change the energies only slightly."}, "notes": ["Charges from +1 to −1 were calculated, in a supercell of 48 atoms whose images lie 9.6 Å apart. There, at one mean-value k-point, away from Γ, VASP relaxed twelve defect structures with PBEsol, and then, with r²SCAN+rVV10, the best at each charge that the defect held. A relaxation stops, often at its first step in the second functional, once it is predicted to gain under 4 meV more in the first or 8 meV in the second, and that gain is counted. One that runs out of steps may have up to 50 meV left. The size correction (after Kumagai and Oba) uses a static permittivity of 17 to 20 by axis. Of two sites it is on the one that is lowest at a charge of +1, by 0.04 eV in PBEsol. Its other charges were started only there, and on another site its levels may differ.", "Only the nearest neighbours are listed, so longer bonds may be left out. In such a compound of Tl, HSE06's gap may be too wide as well as too narrow, and the levels' depths err with it. The edges' error also passes into the formation energies of charged states, and of those with a shallow or localised carrier.", "The remaining notes are on the crystal's structure and ground state.", "The gap in r²SCAN+rVV10 is typically 20 to 30% too narrow, by our tests."], "values": {"host_band_gap_eV": 3.1, "stable_charges": [1, -1], "transition_levels": [{"charges": "+1/-1", "above_valence_band_eV": 2.67, "below_conduction_band_eV": 0.43}], "formation_energy_with_fermi_level_at_valence_band_top_eV": {"+1": -1.36, "-1": 3.98}, "formation_energy_with_fermi_level_in_mid_gap_eV": 0.19, "growth_for_these_energies": {"favours_the_defect": "most", "chemical_potentials_from_elements_at_0_K_eV": {"Pb": -0.89, "Tl": -0.35}, "in_equilibrium_with": ["solid Tl₂Te from the Materials Project", "solid Pb₅TeO₈ from the Materials Project", "solid PbTeO₃ from the Materials Project"]}}, "structure": {"cell": {"a": 8.877, "b": 4.824, "c": 11.693, "beta": 109.48}, "sites": [["Tl", "4e", 0.0044, 0.2348, 0.3854], ["Tl", "4e", 0.3079, 0.2305, 0.1884], ["Te", "4e", 0.3339, 0.7494, 0.4291], ["O", "4e", 0.1142, 0.7006, 0.3424], ["O", "4e", 0.3312, 0.1384, 0.4265], ["O", "4e", 0.4078, 0.6956, 0.2976]], "relaxed_in": "r²SCAN+rVV10", "starting_structure": "a calculated one from the Materials Cloud three-dimensional crystals database, as copied in the data set Massive Atomic Diversity"}, "ground_state": {"method": "r²SCAN+rVV10", "program": "our DFT code", "energy_above_hull_meV_per_atom": 0, "magnetic_order": "none"}, "notes_on_the_results": {"notes": ["Aligned by the mean electrostatic potential, HSE06's valence-band top lies 0.28 eV below r²SCAN+rVV10's, and its conduction-band bottom 0.22 eV above r²SCAN+rVV10's, whose gap is 2.60 eV with the supercell's settings. These values leave out spin–orbit coupling, which narrows the ground state's gap by 0.10 eV. Unless it is said below, a deep level stays put while those edges move, so its depth changes by that edge's shift.", "The formation energies and levels are from single points in our DFT code with r²SCAN+rVV10, at the same k-point, on the structures that VASP relaxed: the perfect cell's and the defect's at charges of +1 and −1, and also as the trapped electron distorts it. The elements' energies are our DFT code's too, as the chemical potentials are. The structures, the spins, the orbitals that decide which states count and the relaxation that follows a capture are VASP's. So are r²SCAN's own gap and band edges above.", "The level (+1/−1) takes more than one electron at once (negative U), and there the charge 0 lies 0.20 eV higher with its electron self-trapped (and its self-interaction taken out).", "At a charge of +1, it has 4 O at 2.30 to 2.66 Å, where Tl had 4 O at 2.52 to 2.86 Å. At a charge of −1, it has 4 O at 2.26 to 2.56 Å, where Tl had 4 O at 2.52 to 2.86 Å.", "The following capture's numbers are only for information, and aren't settled, since one of its two states is never stable. At a charge of 0 the defect can capture a hole from the valence-band top, which frees 2.87 eV. The atoms then move, by 4.3 amu^½ Å in mass-weighted distance, and give 0.90 eV to phonons, so the emission peaks at 1.98 eV. Of that relaxation, 0.21 eV is the correction for the cell's size, mostly for the ions' polarisation beyond it. The motion and its forces are only those within the cell. By the forces that set off that motion, the phonons' mean energy is 52 meV, and so the Huang–Rhys factor is 17. That makes the band 0.51 eV wide at half its height in the cold, and 0.58 eV at 300 K. The two states' parabolas cross 1.1 eV up, which is the classical barrier to capture without light. Any error in HSE06's gap passes into these energies. This capture is at the level (+1/0), 2.87 eV above the valence-band top and 0.22 eV below the conduction-band bottom. That isn't among the levels above, since the state at a charge of 0 misses being stable by 0.20 eV where it comes nearest. In that state the electron traps itself. 36% of its orbital is on one Te, with 17% on one O nearby. The Te's 3 bonds to O, of 1.87 to 1.90 Å, lengthen by between 0.02 and 0.22 Å. At one O, the angle between its two bonds closes from 122° to 114°.", "Spin–orbit coupling is left out, and could move a level in the 6p shell of Pb by half an eV or more, though hardly one in its 6s shell. At a charge of −1 the extra electrons spread widely from each of the search's usual starting structures that settled in PBEsol, whose conduction band lies too low. So four distorted starting structures were relaxed again at a k-point where that band lies 0.34 eV higher. The lowest structure that kept those electrons localised was relaxed in r²SCAN+rVV10 at the usual k-point, and kept them there too.", "With the Fermi level at the valence-band top, the formation energy is 1.51 eV at a charge of 0. By these runs that charge is never stable.", "O₂ is taken as no richer than at 1000 K and 1 bar, and all else is at 0 K. With the Fermi level less than 1.36 eV above the valence-band top its energy is below zero, so it would form until it had pushed the Fermi level back."]}, "run_times": {"this_property": ["Our DFT code, r²SCAN single point (24 atoms, 18 k-points): 15 s on 4 vCPUs (AMD EPYC).", "Our DFT code, r²SCAN single point (24 atoms, 96 k-points): 14 s on 16 vCPUs (AMD EPYC).", "Our DFT code, r²SCAN single point with band energies, 4 runs (24 atoms, 18 k-points): from 8 s (bands at 15 k-points) to 21 s (bands at 74 k-points) on 16 vCPUs (AMD EPYC), summing to 54 s.", "Our DFT code, HSE06 single point with band energies (24 atoms, 18 k-points, bands at 2 k-points): 3.0 min on 16 vCPUs (AMD EPYC).", "Our DFT code, r²SCAN single point with band energies (24 atoms, 50 k-points, bands at 4 k-points): 27 s on 4 vCPUs (Intel Xeon Platinum 8175M).", "Our DFT code, r²SCAN DFPT Γ-point phonons, permittivity and Born charges with their ground state (24 atoms, 36 k-points, further k-points of its own for the field's response): 2.1 min on 16 vCPUs (Intel Xeon 6975P-C).", "pydefect, finite-size charge corrections, 16 runs: 2 to 3 s each on 4 vCPUs (AMD EPYC), summing to 41 s.", "Our DFT code, r²SCAN+rVV10 single point, 4 runs (48 atoms, 1 k-point): from 12 s to 38 s (both of those: charged cell) on 4 vCPUs (Intel Xeon), summing to 1.7 min.", "Our DFT code, r²SCAN+rVV10 single point with band energies, 2 runs (24 atoms, 50 k-points): 31 s (bands at 4 k-points) and 70 s (bands at 12 k-points) on 4 vCPUs (Intel Xeon).", "Its runs, timed or not, include those on the perfect crystal, and any on an element, but not those behind its hull of competing phases."]}}